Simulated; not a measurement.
{"series": "Responses to fields and strains: GaN with n Ca on cation sites and n Ti on cation sites, in a cell of 48 formula units, stress-free", "what_changes": "the number n", "about": "These values are gathered from the members' own records, and the series may have further members that aren't given here. A pair of members is compared in the methods that have both. The methods disagree on it if two put it in opposite orders, each by more than any stated margin, and it's otherwise too close to tell if one is within that margin. Signs are counted likewise. A percentage is null where the mean size is within the margin. Agreement between methods doesn't show that they're right.", "quantities": [{"quantity": "the wurtzite phase's static permittivity along c", "methods_and_checks": ["DFT, for one domain at 0 K, from structures that the learned potential PET-MAD proposed. Each functional has its own relaxations. Against measurements, the static permittivity of stress-free cells in r²SCAN+rVV10 had errors of +0 to +1% (2 values) in GaN."], "members": [{"member": "n = 0 (Ga48N48)", "r²SCAN+rVV10": 10.54, "r²SCAN": 10.63, "PBEsol": 11.19, "LDA": 10.7, "HSE06": 10.28}, {"member": "n = 2 (Ga44Ca2Ti2N48)", "r²SCAN+rVV10": 11.25, "r²SCAN": 11.34, "PBEsol": 11.95, "LDA": 11.48, "HSE06": 10.97}, {"member": "n = 4 (Ga40Ca4Ti4N48)", "r²SCAN+rVV10": 13.01, "r²SCAN": 13.14, "PBEsol": 13.94, "LDA": 13.39, "HSE06": 12.77}, {"member": "n = 6 (Ga36Ca6Ti6N48)", "r²SCAN+rVV10": 12.84, "r²SCAN": 12.94, "PBEsol": 13.74, "LDA": 13.32, "HSE06": 12.49}, {"member": "n = 8 (Ga32Ca8Ti8N48)", "r²SCAN+rVV10": 13.84, "r²SCAN": 14.1, "PBEsol": 14.77, "LDA": 14.23, "HSE06": 13.87}, {"member": "n = 12 (Ga24Ca12Ti12N48)", "r²SCAN+rVV10": 14.19, "r²SCAN": 14.29, "PBEsol": 15.16, "LDA": 14.8, "HSE06": 13.85}], "agreement": {"margin": 0.05, "all methods": {"on_each_member's_sign": {"agree": 6, "disagree": 0}, "on_each_pair's_order": {"agree": 14, "disagree": 0, "too_close_to_tell": 1}}, "r²SCAN against r²SCAN+rVV10": {"on_each_member's_sign": {"agree": 6, "disagree": 0}, "on_each_pair's_order": {"agree": 15, "disagree": 0}, "mean_difference": 0.128, "mean_absolute_difference_as_percent_of_the_mean_size": 1.0, "mean_absolute_difference_in_changes_between_members_as_percent_of_their_mean_size": 3.7}, "PBEsol against r²SCAN+rVV10": {"on_each_member's_sign": {"agree": 6, "disagree": 0}, "on_each_pair's_order": {"agree": 15, "disagree": 0}, "mean_difference": 0.847, "mean_absolute_difference_as_percent_of_the_mean_size": 6.7, "mean_absolute_difference_in_changes_between_members_as_percent_of_their_mean_size": 8.9}, "LDA against r²SCAN+rVV10": {"on_each_member's_sign": {"agree": 6, "disagree": 0}, "on_each_pair's_order": {"agree": 15, "disagree": 0}, "mean_difference": 0.375, "mean_absolute_difference_as_percent_of_the_mean_size": 3.0, "mean_absolute_difference_in_changes_between_members_as_percent_of_their_mean_size": 11.5}, "HSE06 against r²SCAN+rVV10": {"on_each_member's_sign": {"agree": 6, "disagree": 0}, "on_each_pair's_order": {"agree": 14, "disagree": 0, "too_close_to_tell": 1}, "mean_difference": -0.24, "mean_absolute_difference_as_percent_of_the_mean_size": 2.0, "mean_absolute_difference_in_changes_between_members_as_percent_of_their_mean_size": 8.5}}}, {"quantity": "the wurtzite phase's e33, in C/m²", "methods_and_checks": ["DFT, for one domain at 0 K, from structures that the learned potential PET-MAD proposed. Each functional has its own relaxations. This quantity wasn't checked against measurements in GaN."], "members": [{"member": "n = 0 (Ga48N48)", "r²SCAN+rVV10": 0.79, "r²SCAN": 0.73, "PBEsol": 0.75, "LDA": 0.81, "HSE06": 0.77}, {"member": "n = 2 (Ga44Ca2Ti2N48)", "r²SCAN+rVV10": 0.88, "r²SCAN": 0.82, "PBEsol": 0.84, "LDA": 0.91, "HSE06": 0.85}, {"member": "n = 4 (Ga40Ca4Ti4N48)", "r²SCAN+rVV10": 1.14, "r²SCAN": 1.09, "PBEsol": 1.15, "LDA": 1.19, "HSE06": 1.16}, {"member": "n = 6 (Ga36Ca6Ti6N48)", "r²SCAN+rVV10": 1.15, "r²SCAN": 1.07, "PBEsol": 1.13, "LDA": 1.22, "HSE06": 1.08}, {"member": "n = 8 (Ga32Ca8Ti8N48)", "r²SCAN+rVV10": 1.16, "r²SCAN": 1.05, "PBEsol": 1.15, "LDA": 1.27, "HSE06": 1.0}, {"member": "n = 12 (Ga24Ca12Ti12N48)", "r²SCAN+rVV10": 1.52, "r²SCAN": 1.42, "PBEsol": 1.53, "LDA": 1.65, "HSE06": 1.4}], "agreement": {"margin": 0.015, "all methods": {"on_each_member's_sign": {"agree": 6, "disagree": 0}, "on_each_pair's_order": {"agree": 12, "disagree": 3}}, "r²SCAN against r²SCAN+rVV10": {"on_each_member's_sign": {"agree": 6, "disagree": 0}, "on_each_pair's_order": {"agree": 12, "disagree": 1, "too_close_to_tell": 2}, "mean_difference": -0.0767, "mean_absolute_difference_as_percent_of_the_mean_size": 6.9, "mean_absolute_difference_in_changes_between_members_as_percent_of_their_mean_size": 9.8}, "PBEsol against r²SCAN+rVV10": {"on_each_member's_sign": {"agree": 6, "disagree": 0}, "on_each_pair's_order": {"agree": 12, "disagree": 0, "too_close_to_tell": 3}, "mean_difference": -0.015, "mean_absolute_difference_as_percent_of_the_mean_size": 2.0, "mean_absolute_difference_in_changes_between_members_as_percent_of_their_mean_size": 9.1}, "LDA against r²SCAN+rVV10": {"on_each_member's_sign": {"agree": 6, "disagree": 0}, "on_each_pair's_order": {"agree": 13, "disagree": 0, "too_close_to_tell": 2}, "mean_difference": 0.0683, "mean_absolute_difference_as_percent_of_the_mean_size": 6.2, "mean_absolute_difference_in_changes_between_members_as_percent_of_their_mean_size": 18.0}, "HSE06 against r²SCAN+rVV10": {"on_each_member's_sign": {"agree": 6, "disagree": 0}, "on_each_pair's_order": {"agree": 12, "disagree": 1, "too_close_to_tell": 2}, "mean_difference": -0.0633, "mean_absolute_difference_as_percent_of_the_mean_size": 6.3, "mean_absolute_difference_in_changes_between_members_as_percent_of_their_mean_size": 27.6}}}, {"quantity": "the wurtzite phase's d33 with its plane clamped, in pm/V", "methods_and_checks": ["DFT, for one domain at 0 K, from structures that the learned potential PET-MAD proposed. Each functional has its own relaxations. This quantity wasn't checked against measurements in GaN."], "members": [{"member": "n = 0 (Ga48N48)", "r²SCAN+rVV10": 1.96, "r²SCAN": 1.82, "PBEsol": 1.96, "LDA": 1.98, "HSE06": 1.92}, {"member": "n = 2 (Ga44Ca2Ti2N48)", "r²SCAN+rVV10": 2.48, "r²SCAN": 2.33, "PBEsol": 2.52, "LDA": 2.55, "HSE06": 2.39}, {"member": "n = 4 (Ga40Ca4Ti4N48)", "r²SCAN+rVV10": 3.72, "r²SCAN": 3.6, "PBEsol": 3.99, "LDA": 3.87, "HSE06": 3.79}, {"member": "n = 6 (Ga36Ca6Ti6N48)", "r²SCAN+rVV10": 4.21, "r²SCAN": 3.95, "PBEsol": 4.4, "LDA": 4.47, "HSE06": 3.92}, {"member": "n = 8 (Ga32Ca8Ti8N48)", "r²SCAN+rVV10": 4.81, "r²SCAN": 4.36, "PBEsol": 5.07, "LDA": 5.29, "HSE06": 4.1}, {"member": "n = 12 (Ga24Ca12Ti12N48)", "r²SCAN+rVV10": 7.85, "r²SCAN": 7.33, "PBEsol": 8.39, "LDA": 8.71, "HSE06": 7.0}], "agreement": {"margin": 0.05, "all methods": {"on_each_member's_sign": {"agree": 6, "disagree": 0}, "on_each_pair's_order": {"agree": 15, "disagree": 0}}, "r²SCAN against r²SCAN+rVV10": {"on_each_member's_sign": {"agree": 6, "disagree": 0}, "on_each_pair's_order": {"agree": 15, "disagree": 0}, "mean_difference": -0.273, "mean_absolute_difference_as_percent_of_the_mean_size": 6.6, "mean_absolute_difference_in_changes_between_members_as_percent_of_their_mean_size": 8.2}, "PBEsol against r²SCAN+rVV10": {"on_each_member's_sign": {"agree": 6, "disagree": 0}, "on_each_pair's_order": {"agree": 15, "disagree": 0}, "mean_difference": 0.217, "mean_absolute_difference_as_percent_of_the_mean_size": 5.2, "mean_absolute_difference_in_changes_between_members_as_percent_of_their_mean_size": 9.4}, "LDA against r²SCAN+rVV10": {"on_each_member's_sign": {"agree": 6, "disagree": 0}, "on_each_pair's_order": {"agree": 15, "disagree": 0}, "mean_difference": 0.307, "mean_absolute_difference_as_percent_of_the_mean_size": 7.4, "mean_absolute_difference_in_changes_between_members_as_percent_of_their_mean_size": 15.0}, "HSE06 against r²SCAN+rVV10": {"on_each_member's_sign": {"agree": 6, "disagree": 0}, "on_each_pair's_order": {"agree": 15, "disagree": 0}, "mean_difference": -0.318, "mean_absolute_difference_as_percent_of_the_mean_size": 8.2, "mean_absolute_difference_in_changes_between_members_as_percent_of_their_mean_size": 18.4}}}, {"quantity": "the wurtzite phase's thickness coupling kt², in %", "methods_and_checks": ["DFT, for one domain at 0 K, from structures that the learned potential PET-MAD proposed. Each functional has its own relaxations. This quantity wasn't checked against measurements in GaN."], "members": [{"member": "n = 0 (Ga48N48)", "r²SCAN+rVV10": 1.6, "r²SCAN": 1.4, "PBEsol": 1.5, "LDA": 1.7, "HSE06": 1.6}, {"member": "n = 2 (Ga44Ca2Ti2N48)", "r²SCAN+rVV10": 2.1, "r²SCAN": 1.9, "PBEsol": 2.0, "LDA": 2.2, "HSE06": 2.0}, {"member": "n = 4 (Ga40Ca4Ti4N48)", "r²SCAN+rVV10": 3.6, "r²SCAN": 3.3, "PBEsol": 3.6, "LDA": 3.8, "HSE06": 3.7}, {"member": "n = 6 (Ga36Ca6Ti6N48)", "r²SCAN+rVV10": 4.1, "r²SCAN": 3.6, "PBEsol": 3.9, "LDA": 4.4, "HSE06": 3.7}, {"member": "n = 8 (Ga32Ca8Ti8N48)", "r²SCAN+rVV10": 4.4, "r²SCAN": 3.5, "PBEsol": 4.3, "LDA": 5.1, "HSE06": 3.2}, {"member": "n = 12 (Ga24Ca12Ti12N48)", "r²SCAN+rVV10": 8.7, "r²SCAN": 7.6, "PBEsol": 8.7, "LDA": 9.9, "HSE06": 7.4}], "agreement": {"margin": 0.15, "all methods": {"on_each_member's_sign": {"agree": 6, "disagree": 0}, "on_each_pair's_order": {"agree": 12, "disagree": 2, "too_close_to_tell": 1}}, "r²SCAN against r²SCAN+rVV10": {"on_each_member's_sign": {"agree": 6, "disagree": 0}, "on_each_pair's_order": {"agree": 14, "disagree": 0, "too_close_to_tell": 1}, "mean_difference": -0.533, "mean_absolute_difference_as_percent_of_the_mean_size": 13.1, "mean_absolute_difference_in_changes_between_members_as_percent_of_their_mean_size": 15.9}, "PBEsol against r²SCAN+rVV10": {"on_each_member's_sign": {"agree": 6, "disagree": 0}, "on_each_pair's_order": {"agree": 15, "disagree": 0}, "mean_difference": -0.0833, "mean_absolute_difference_as_percent_of_the_mean_size": 2.0, "mean_absolute_difference_in_changes_between_members_as_percent_of_their_mean_size": 3.0}, "LDA against r²SCAN+rVV10": {"on_each_member's_sign": {"agree": 6, "disagree": 0}, "on_each_pair's_order": {"agree": 15, "disagree": 0}, "mean_difference": 0.433, "mean_absolute_difference_as_percent_of_the_mean_size": 10.6, "mean_absolute_difference_in_changes_between_members_as_percent_of_their_mean_size": 17.2}, "HSE06 against r²SCAN+rVV10": {"on_each_member's_sign": {"agree": 6, "disagree": 0}, "on_each_pair's_order": {"agree": 12, "disagree": 2, "too_close_to_tell": 1}, "mean_difference": -0.483, "mean_absolute_difference_as_percent_of_the_mean_size": 12.7, "mean_absolute_difference_in_changes_between_members_as_percent_of_their_mean_size": 25.4}}}, {"quantity": "the wurtzite phase's C33, in GPa", "methods_and_checks": ["DFT, for one domain at 0 K, from structures that the learned potential PET-MAD proposed. Each functional has its own relaxations. Against measurements, the stiffness of stress-free cells in r²SCAN+rVV10 had errors of −2 to +5% (5 values) in GaN."], "members": [{"member": "n = 0 (Ga48N48)", "r²SCAN+rVV10": 404.0, "r²SCAN": 399.0, "PBEsol": 382.0, "LDA": 409.0, "HSE06": 401.0}, {"member": "n = 2 (Ga44Ca2Ti2N48)", "r²SCAN+rVV10": 354.0, "r²SCAN": 350.0, "PBEsol": 335.0, "LDA": 357.0, "HSE06": 354.0}, {"member": "n = 4 (Ga40Ca4Ti4N48)", "r²SCAN+rVV10": 307.0, "r²SCAN": 303.0, "PBEsol": 288.0, "LDA": 309.0, "HSE06": 305.0}, {"member": "n = 6 (Ga36Ca6Ti6N48)", "r²SCAN+rVV10": 273.0, "r²SCAN": 271.0, "PBEsol": 258.0, "LDA": 274.0, "HSE06": 275.0}, {"member": "n = 8 (Ga32Ca8Ti8N48)", "r²SCAN+rVV10": 242.0, "r²SCAN": 240.0, "PBEsol": 228.0, "LDA": 241.0, "HSE06": 243.0}, {"member": "n = 12 (Ga24Ca12Ti12N48)", "r²SCAN+rVV10": 193.0, "r²SCAN": 194.0, "PBEsol": 182.0, "LDA": 189.0, "HSE06": 199.0}], "agreement": {"margin": 1.5, "all methods": {"on_each_member's_sign": {"agree": 6, "disagree": 0}, "on_each_pair's_order": {"agree": 15, "disagree": 0}}, "r²SCAN against r²SCAN+rVV10": {"on_each_member's_sign": {"agree": 6, "disagree": 0}, "on_each_pair's_order": {"agree": 15, "disagree": 0}, "mean_difference": -2.67, "mean_absolute_difference_as_percent_of_the_mean_size": 1.0, "mean_absolute_difference_in_changes_between_members_as_percent_of_their_mean_size": 2.7}, "PBEsol against r²SCAN+rVV10": {"on_each_member's_sign": {"agree": 6, "disagree": 0}, "on_each_pair's_order": {"agree": 15, "disagree": 0}, "mean_difference": -16.7, "mean_absolute_difference_as_percent_of_the_mean_size": 5.6, "mean_absolute_difference_in_changes_between_members_as_percent_of_their_mean_size": 5.2}, "LDA against r²SCAN+rVV10": {"on_each_member's_sign": {"agree": 6, "disagree": 0}, "on_each_pair's_order": {"agree": 15, "disagree": 0}, "mean_difference": 1.0, "mean_absolute_difference_as_percent_of_the_mean_size": 0.9, "mean_absolute_difference_in_changes_between_members_as_percent_of_their_mean_size": 4.1}, "HSE06 against r²SCAN+rVV10": {"on_each_member's_sign": {"agree": 6, "disagree": 0}, "on_each_pair's_order": {"agree": 15, "disagree": 0}, "mean_difference": 0.667, "mean_absolute_difference_as_percent_of_the_mean_size": 0.8, "mean_absolute_difference_in_changes_between_members_as_percent_of_their_mean_size": 4.1}}}]}